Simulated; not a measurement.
{"formula": "RbKIn2O2", "space_group": "Cm", "property": "refractive index and optical absorption", "method": {"name": "r²SCAN by independent particles, moved to HSE06's gap, without excitons, local fields, phonons or spin–orbit coupling", "program": "dft", "known_error": "In our tests on 54 crystals with direct gaps over 1.2 eV, it missed the refractive index measured below the gap by 3% on average, while Abbe numbers were about a quarter too high, and absorption near the edge was often only half the measured."}, "notes": ["The onsets share the error of HSE06's gap. In our tests on 31 oxides and halides of Zn, Cd, Ga, In, Ge, Sn or Sb, HSE06's gap was nearly always narrower than the measured one, by 0.55 eV on average.", "Coordinates of k are in the reciprocal axes of the conventional cell.", "The remaining notes are on the crystal's structure and ground state.", "The gap of an oxide of Zn, Cd, In or tetravalent Sn in r²SCAN is often half the real one."], "caution": "Some of these results are doubtful; see the notes after them.", "structure": {"cell": {"a": 13.467, "b": 3.508, "c": 6.362, "beta": 106}, "sites": [["Rb", "2a", 0, 0, 0], ["K", "2a", 0.2371, 0, 0.6796], ["In", "2a", 0.4642, 0, 0.4867], ["In", "2a", 0.7648, 0, 0.1918], ["O", "2a", 0.365, 0, 0.1467], ["O", "2a", 0.8625, 0, 0.5353]], "relaxed_in": "r²SCAN", "starting_structure": "a calculated one from the Open Quantum Materials Database"}, "values": {"refractive_index_at_long_wavelengths": 2.3, "electronic_permittivity": 5.28, "refractive_index_at_589_nm": 2.83, "refractive_index_at_589_nm_by_polarisation": {"at 33° from a": 2.59, "at 17° from c": 2.79, "along b": 3.08}, "birefringence_at_long_wavelengths": 0.261, "birefringence_at_589_nm": 0.487, "abbe_number": null, "onset_of_direct_absorption_at_1_per_μm_eV": 1.81, "onset_above_band_gap_eV": 0.76, "onset_of_direct_absorption_at_10_per_μm_eV": 2.39, "direct_absorption_at_589_nm_per_μm": 1.3, "efficiency_of_an_ideal_solar_cell_0.5_μm_thick_by_direct_absorption_percent": 12.5}, "ground_state": {"method": "r²SCAN", "program": "dft", "energy_above_hull_meV_per_atom": 45, "magnetic_order": "none"}, "notes_on_the_results": {"notes": ["Every transition is moved up by 0.20 eV, which makes the least direct gap 1.68 eV, as in HSE06. The band gap in HSE06 is 1.04 eV, and without phonons nothing is absorbed between the two.", "The transition across r²SCAN's least direct gap, at a point near k = (0, 0.47, 0), is weak: its Kane energy 2|p|²/m is 0.32 eV, as a mean over polarisations. The first transition at that point whose mean Kane energy is 1 eV or more lies 0.87 eV higher.", "Some polarisation reaches 1 per μm at 1.70 eV, and at 2.15 eV all of them do, a spread of 0.44 eV. The first polarisation lies at 7° from c and the last along a, 83° apart.", "Up to 9 eV, the mean ε₂, smoothed by 0.1 eV, has peaks of 8.2 at 3.0 eV and 3.6 at 5.1 eV.", "Light of 589 nm lies above the direct gap, so the index there is the real part of a complex one, which we haven't tested and which can change fast with the wavelength. The mean index rises by 0.4186 from 656 to 486 nm, for an Abbe number of 4.4, which doesn't count, since the crystal absorbs at or near those wavelengths.", "Sunlight (AM1.5G) offers 46.0 mA/cm² above the band gap of 1.04 eV, of which a film 500 nm thick on a mirror, with no reflection at its front, absorbs 18.7 by direct transitions. With only the radiative loss of a perfect absorber with that gap, a film's efficiency would be 12.5%. With so indirect a gap a real film also absorbs with a phonon's help, as silicon does, and could be far more efficient."]}, "run_times": {"this_property": ["HSE06 single point with band energies (6 atoms, 120 k-points, bands at 4 k-points): 22 s on 16 vCPUs (Intel Xeon).", "r²SCAN single point with independent-particle optics (6 atoms, 240 k-points, 120-point k-mesh for the optics, 56 bands, k·p interpolation between the k-points): 51 s on 4 vCPUs (Intel Xeon).", "r²SCAN single point with independent-particle optics (6 atoms, 240 k-points, 1 k-point for the optics, 10 empty bands): 30 s on 4 vCPUs (Intel Xeon).", "Together these used 11 vCPU-minutes."]}}